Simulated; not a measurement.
{"formula": "Sr3Al3NbSi2O14", "space_group": "P321", "property": "lattice thermal conductivity", "of": {"temperature_K": 600}, "method": {"name": "the phonons' Boltzmann equation with three-phonon, four-phonon and isotope scattering, and wave-like tunnelling between branches, on forces from r²SCAN", "program": "The DFT code, phono3py 4.13 and FourPhonon 1.3, with our own scripts for the force constants", "known_error": "In our test of r²SCAN near 300 K on 7 crystals with such strongly damped phonons, it was typically a factor of 1.4 from the measured value, and mostly too low."}, "notes": ["The crystal is taken as perfectly ordered, and any mixing of its elements on one kind of site, as in a solid solution, would usually lower the conductivity, and greatly if their masses differ widely.", "The conductivity is a mean over directions, for the perfect lattice as it is at 0 K, whether or not that survives to this temperature.", "The force constants were fitted to the forces in 62 randomly displaced supercells, with Born charges found by perturbation theory with r²SCAN.", "The strongest bonds set the cubic forces' share, which says little of a loosely held atom.", "The carriers' medians are weighted by the heat that each mode carries, and that of the free path needn't be the product of the other two. These medians follow whichever modes still carry the heat, so more scattering can raise them.", "Branches are counted from the lowest at each wavevector.", "The phonons' mesh has 225 wavevectors, and a listed mode's share of the heat is that of all its equivalent wavevectors together. The modes nearest Γ also stand for the longer waves that the mesh misses, so their shares, and those of the lowest frequencies, depend on the mesh. The four-phonon rates are sampled at random, so the lifetime and share of a mode that is scattered mostly that way can be far off.", "Tunnelling between branches is in the conductivity, and is left out of the shares of the heat and of the medians.", "The grains' walls are taken to scatter every phonon. The values by axis within one grain have the bulk crystal's tunnelling.", "An element's sites are numbered in the order in which the structure lists them.", "Wavevectors q are in the reciprocal axes of the conventional cell.", "The remaining notes are on the crystal's structure and ground state.", "In a wide-gap oxide of Ti, V, Nb, Ta, Mo or W, the gap in r²SCAN is typically 0 to 15% below the measured edge of absorption, by our tests."], "caution": "Some of these results are doubtful; see the notes after them.", "values": {"conductivity_W_per_m_K": 1.8, "conductivity_by_axis_W_per_m_K": {"a": 1.6, "b": 1.6, "c": 2.0}, "isotopically_pure_conductivity_W_per_m_K": 1.8, "conductivity_in_100_nm_grains_W_per_m_K": 1.7, "conductivity_by_axis_within_one_100_nm_grain_W_per_m_K": {"a": 1.6, "b": 1.6, "c": 1.9}, "frequency_below_which_heat_is_carried_in_100_nm_grains_cm-1": {"50%": 77, "90%": 484}, "percent_of_heat_by_the_lowest_three_branches_in_100_nm_grains": 57, "lattice_thermal_diffusivity_mm2_per_s": 0.61, "isochoric_heat_capacity_MJ_per_m3_K": 2.89, "heat_carriers": {"median_free_path_nm": 4.5, "median_speed_km_per_s": 2.9, "median_lifetime_ps": 1.5, "percent_of_heat_capacity_that_carries_half_the_heat": 0.84}, "frequency_below_which_heat_is_carried_cm-1": {"50%": 69, "90%": 444}, "percent_of_heat_by_frequency_cm-1": {"0 to 100": 63, "100 to 200": 11, "200 to 300": 9, "300 to 400": 7, "400 to 500": 2, "500 to 600": 2, "600 to 700": 1, "700 to 800": 1, "over 800": 4}, "percent_of_heat_by_branch": {"1": 24, "2": 22, "3": 15, "4": 1, "5": 1, "6": 0, "7 to 69": 36}, "modes_that_carry_the_most_heat": [{"branch": 1, "at": "q = (1/5, 0, 0)", "equivalent_wavevectors": 6, "frequency_cm-1": 32, "speed_km_per_s": 3.3, "lifetime_ps": 7.0, "percent_of_heat": 5.8}, {"branch": 3, "at": "q = (0, 0, 1/9)", "equivalent_wavevectors": 2, "frequency_cm-1": 51, "speed_km_per_s": 6.6, "lifetime_ps": 6.0, "percent_of_heat": 5.4}, {"branch": 3, "at": "q = (1/5, 0, 0)", "equivalent_wavevectors": 6, "frequency_cm-1": 55, "speed_km_per_s": 4.9, "lifetime_ps": 2.3, "percent_of_heat": 4.2}, {"branch": 2, "at": "q = (0, 1/5, 1/9)", "equivalent_wavevectors": 6, "frequency_cm-1": 41, "speed_km_per_s": 3.2, "lifetime_ps": 5.2, "percent_of_heat": 3.3}, {"branch": 2, "at": "q = (1/5, 1/5, 1/9)", "equivalent_wavevectors": 12, "frequency_cm-1": 64, "speed_km_per_s": 3.0, "lifetime_ps": 3.5, "percent_of_heat": 3.2}, {"branch": 2, "at": "q = (1/5, 0, 1/9)", "equivalent_wavevectors": 6, "frequency_cm-1": 43, "speed_km_per_s": 3.4, "lifetime_ps": 4.0, "percent_of_heat": 2.9}, {"branch": 3, "at": "q = (0, 1/5, 1/9)", "equivalent_wavevectors": 6, "frequency_cm-1": 77, "speed_km_per_s": 5.5, "lifetime_ps": 1.5, "percent_of_heat": 2.9}, {"branch": 1, "at": "q = (1/5, 0, 1/9)", "equivalent_wavevectors": 6, "frequency_cm-1": 41, "speed_km_per_s": 3.1, "lifetime_ps": 4.7, "percent_of_heat": 2.8}], "heat_capacity_weighted_anharmonic_linewidth_percent_of_frequency": 4.6, "cubic_forces_at_classical_thermal_displacements_percent_of_harmonic": 20, "four_phonon_percent_of_heat_carrying_phonons_scattering": 24, "tunnelling_percent_of_conductivity": 47}, "structure": {"cell": {"a": 8.229, "c": 5.009}, "sites": [["Sr", "3e", 0.426, 0, 0], ["Al", "3f", 0.7421, 0, 0.5], ["Nb", "1a", 0, 0, 0], ["Si", "2d", "1/3", "2/3", 0.4708], ["O", "2d", "1/3", "2/3", 0.7897], ["O", "6g", 0.1026, 0.2231, 0.7632], ["O", "6g", 0.1649, 0.6938, 0.3412]], "relaxed_in": "r²SCAN", "starting_structure": "a calculated one from the Materials Cloud three-dimensional crystals database, as copied in the data set Massive Atomic Diversity"}, "ground_state": {"method": "r²SCAN", "program": "dft", "energy_above_hull_meV_per_atom": 0, "magnetic_order": "none"}, "notes_on_the_results": {"notes": ["The conductivity would be 21% higher without four-phonon scattering, and unchanged in the relaxation-time approximation.", "Our own correction for the longest sound waves, which phono3py's mesh samples poorly, gives 8% of the conductivity.", "Tunnelling isn't calculated again for the mean values without four-phonon scattering, with one isotope of each element and in grains, but is held at 0.82 W/(m K).", "By the fitted force constants, the lowest optical mode at Γ is 77 cm⁻¹, with 74% of its kinetic energy on O (71% on O3) and 18% on Sr; and the lowest mode of the waves that double the cell, at M, is 68 cm⁻¹, moving the atoms mostly perpendicular to c, with 39% of its kinetic energy on Sr, 28% on O (17% on O2) and 21% on Nb.", "At 600 K its phonons are strongly damped. Heat then also shifts their frequencies, which is left out, and can change the value by a third or more.", "A separate calculation of its harmonic spectrum, by frozen waves, found no imaginary mode at its own wavevectors."]}, "run_times": {"this_property": ["Drawing of randomly displaced supercells: 2 s on 4 vCPUs (AMD EPYC).", "r²SCAN single point, 56 runs: from 10 s (115 atoms, 2 k-points) to 29 s (115 atoms, 4 k-points) on 16 vCPUs, summing to 14 min.", "r²SCAN single point, 10 runs: from 19 s to 28 s (both of those: 92 atoms, 2 k-points) on 4 vCPUs (AMD EPYC), summing to 3.9 min.", "r²SCAN DFPT permittivity and Born charges with their ground state (23 atoms, 36 k-points, further k-points of its own for the field's response): 17 s on 16 vCPUs (AMD EPYC).", "phono3py and FourPhonon, phonon Boltzmann transport with three-phonon scattering and randomly sampled four-phonon processes, after a fit of force constants to given forces (23 atoms, 225 three-phonon q-points): 4.0 min on 16 vCPUs (AMD EPYC).", "Together these used 5.1 vCPU-hours."]}}